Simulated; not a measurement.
{"formula": "La2Pt2Zn", "space_group": "P4/mbm", "property": "plasma frequency and Fermi velocity", "method": {"name": "r²SCAN", "program": "The DFT code and BoltzTraP2 26.3.1", "known_error": "In our tests on 28 metals, its plasma frequencies missed the measured ones by 13% in the median and were mostly too high, most of all in the magnets Fe and FeSn, at 1.7 and 2.6 times the measured."}, "notes": ["BoltzTraP2 interpolated the bands from 1440 irreducible k-points. The sums over the Fermi surface are at 300 K, without spin–orbit coupling. The plasma frequency is Drude's, unscreened. All electrons are taken to have one mean free path λ, which isn't calculated. Correlations that make electrons heavier are left out."], "structure": {"cell": {"a": 7.737, "c": 3.98}, "sites": [["La", "4g", 0.1742, 0.6742, 0], ["Pt", "4h", 0.3677, 0.8677, 0.5], ["Zn", "2b", 0, 0, 0.5]], "relaxed_in": "r²SCAN", "starting_structure": "a calculated one from the Alexandria database"}, "values": {"plasma_frequency_eV": 3.89, "rms_fermi_velocity_1e5_m_per_s": 4.58, "resistivity_times_mean_free_path_1e-16_ohm_m2": 15.7, "lowest_plasma_frequency_eV": 3.81, "highest_plasma_frequency_eV": 4.06, "resistivity_times_mean_free_path_along_best_axis_1e-16_ohm_m2": 13.4, "resistivity_times_mean_free_path_along_worst_axis_1e-16_ohm_m2": 17.1}, "ground_state": {"method": "r²SCAN", "program": "dft", "energy_above_hull_meV_per_atom": 85, "magnetic_order": "none"}, "notes_on_the_results": {"notes": ["The plasma frequency is 3.81 eV in the ab plane and 4.06 along c, with a root mean square of 3.89. On their own k-mesh, these sums have 0.66 states per eV and atom at the Fermi level.", "The resistivity times λ is 17.1 × 10⁻¹⁶ Ω m² in the ab plane and 13.4 along c, with a harmonic mean of 15.7.", "The remaining notes are on the crystal's structure and ground state.", "Another structure of this formula, one built by analogy in space group Immm, lies 6 meV per atom below the crystal."]}, "run_times": {"this_property": ["r²SCAN single point with band energies (10 atoms, 180 k-points, bands at 42 k-points): 22 s on 4 vCPUs (AMD EPYC).", "r²SCAN single point with band energies, 9 runs (10 atoms, 180 k-points): from 13 s (bands at 100 k-points) to 28 s (bands at 720 k-points) on 16 vCPUs (AMD EPYC), summing to 3.1 min.", "BoltzTraP2, band interpolation and Boltzmann transport, 5 runs (10 atoms): from 4 s (8 bands, 42 irreducible k-points) to 20 s (10 bands, 1,440 irreducible k-points) on 4 vCPUs (Intel Xeon), summing to 42 s.", "Together these used 55 vCPU-minutes."]}}